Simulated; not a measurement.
{"formula": "BN", "crystal": "cubic BN", "space_group": "F-43m", "property": "how much a point defect lowers the lattice thermal conductivity", "of": {"defect": "S on N's site", "site": "4c (0.25, 0.25, 0.25)", "charge": 1, "unpaired_electrons": 0, "guest's_distance_from_that_site_in_r²SCAN_Å": 0.0, "masses_amu": {"S": 32.1, "N": 14.0}, "1e20_per_cm3_as_percent_of_the_atoms": 0.059}, "series": ["Defects on N's site in cubic BN, at a charge of +1, as scatterers of heat", "S on N's site in cubic BN, at each charge, as a scatterer of heat", "S on N's site in different crystals, at a charge of +1, as a scatterer of heat"], "method": {"programs": "VASP 6.6.1 for the forces, phono3py 4.13 for three-phonon scattering and the Boltzmann equation, FourPhonon 1.3 for four-phonon scattering, and our own scripts for the sum over the three lowest branches, isotope scattering (by Tamura's formula), relaxations, force constants and T-matrix", "steps": ["The defect's spin and starting structure were taken from a separate search of ours in VASP, among several structures. By that search's energies in r²SCAN, set against HSE06's band edges, this is its stable charge for Fermi levels from 0 to 5.68 eV above the valence-band top, in a gap of 5.79 eV.", "It was relaxed in r²SCAN in supercells of 64 and 216 sites, and from r²SCAN's structure in HSE06 and in PBEsol in 64, each at that method's own lattice constants, in a uniform background charge. Since one k-point can distort a defect in the small supercell, r²SCAN relaxed it there with 4 symmetric ones, and the force that one alone then leaves was taken out of the other two methods' relaxations. Its distances and stretching constants are given for the large supercell in r²SCAN, and for the small one in the other two.", "In each of those, force constants were calculated for the guest and its first neighbours, and for any far-moved or spin-bearing atoms and their neighbours, by moves of ±0.02 Å, with symmetry used for equivalent atoms. In r²SCAN's small supercell that was done for the nearest 17 atoms, out to about the second neighbours, and every method takes the outer ones' part from there. HSE06 and PBEsol take the change from the small supercell to the large one from r²SCAN. Further out, to about 7 Å, the change in the force constants comes from the defect's strain and the pure crystal's third-order constants.", "Each phonon's rate of scattering is the T-matrix's, which holds to all orders for one defect in an endless crystal (after Mingo and others, 2010). It's averaged over the defect's orientations, multiplied by the concentration, and added to the phonon's other rates. A rate that is given for a frequency is a weighted mean over the phonons within about 12% of it, each scaled to it as the fourth power (or within about 20% and as the square, for the pure crystal's). So near a sharp resonance it can be far from the rate at that very frequency. Mass and bonds interfere, so their separate parts don't add up to the whole. A resonance here is a frequency at which one scattering channel's phase shift rises through an odd multiple of π/2, where that channel scatters as strongly as it can. It may be sharp or very broad, and is counted only if the shift goes on by at least 0.1π before it falls back. The shifts are found with the crystal's spectrum smoothed over about 0.2% of its highest frequency, so a resonance that needs a sharper feature of that spectrum, such as a flat band's edge, isn't counted. In 200 tests on coarser grids of frequencies and wavevectors, 96% gave the same result within 3%. In the others the lowest resonance moved by up to 60%, or was found on only one grid.", "The pure crystal was relaxed in each method, at 0 K and with no thermal expansion. HSE06's was relaxed in r²SCAN with the hybrid's change in the forces and stress added, as found in a supercell of 64 atoms.", "Its harmonic force constants come from moving each atom by ±0.02 Å, in r²SCAN in a supercell of 216 atoms. HSE06's and PBEsol's are those, plus the method's own difference from r²SCAN in 64 atoms. Each supercell has one k-point, away from Γ, and a cutoff of 420 eV. The dipoles' long-range part has VASP's Born charges in PBEsol, and the electronic permittivity in r²SCAN from our DFT code. It's multiplied by 0.97 in HSE06 and 0.83 in PBEsol, as fitted to their distant force constants.", "Its third- and fourth-order constants were fitted to the forces in small, randomly shaken supercells, in r²SCAN and in PBEsol. HSE06 has no fit of its own. It takes r²SCAN's, with the third order multiplied by 1.06, the ratio of the two methods' cubic forces in one shaken supercell.", "The conductivity is the lattice's alone, with three-phonon, four-phonon and natural isotope scattering, and is a mean over directions unless one is named. Relaxation times were summed over a mesh of 29,791 wavevectors, except in the three lowest branches, which our own script summed over 6,000 distinct ones that crowd towards Γ. There the three- and four-phonon rates are interpolated, with the three-phonon ones near Γ calculated on meshes two and four times as fine. For longer waves than were calculated, both are taken to fall as the square of the frequency. What the full solution of the Boltzmann equation adds to the relaxation times' result was taken from a mesh of 9,261 wavevectors, and the tunnelling between branches was added."], "known_error": "This method missed our pass mark against measurements at 300 K. For 11 impurities that give few free carriers, r²SCAN's added thermal resistivity is typically off by a factor of 1.6, either way, where the mark was 1.5. The worst three are off by 2.5 to 3, and the conductivity itself typically by 22%. Of 21 pairs of their samples that differ clearly, 15 are in the right order. A twelfth impurity gave no result. It's much worse for dopants that give free carriers. For five in Si, 3C-SiC and GaN, the measured added resistivity is typically four times r²SCAN's, and can be far more, probably because the carriers' own scattering is left out. So these values aren't those of a crystal with that many free carriers. The change in the force constants is cut off beyond the nearest atoms, in every method alike. Against r²SCAN's own forces for a frozen sound wave, on ten dopants, that put the bonds' part of the scattering off by about 10% in the middle of the acoustic band, and by a typical factor of 1.5 (2.7 at worst) at the lowest frequencies tested, either way. Against published calculations of 12 defects, r²SCAN's added resistivity is within 40% for nine. For three shallow dopants it's about two to four times smaller than theirs, which we haven't explained."}, "results": {"r²SCAN": {"mean_conductivity_at_300_K_without_free_carriers_W_per_m_K": {"pure": 788, "1e17 per cm³": 787, "1e18 per cm³": 779, "1e19 per cm³": 716, "1e20 per cm³": 490, "1e21 per cm³": 229}, "defects_per_cm3_that_lower_it_by": {"a tenth": 1.1e+19, "half": 2.1e+20}, "with_1e20_defects_per_cm3": {"fall_at_300_K_percent": 38, "added_thermal_resistivity_at_300_K_m_K_per_kW": 0.77, "conductivity_at_300_K_with_part_of_the_scattering_W_per_m_K": {"the change of mass alone": 501, "the change of the bonds alone": 667}, "other_conductivities_W_per_m_K": {"at 200 K": {"pure": 1530, "with_defects": 964}, "at 400 K": {"pure": 588, "with_defects": 379}, "at 600 K": {"pure": 414, "with_defects": 291}, "with boundaries that limit free paths to 20 nm, at 300 K": {"pure": 67.5, "with_defects": 58.4}, "with boundaries that limit free paths to 100 nm, at 300 K": {"pure": 216, "with_defects": 153}, "with boundaries that limit free paths to 1000 nm, at 300 K": {"pure": 535, "with_defects": 319}}, "below_which_half_of_the_heat_is_carried_by_relaxation_times_at_300_K": {"frequency_THz": {"pure": 11}, "free_path_nm": {"pure": 270}}, "mean_scattering_rates_of_phonons_at_300_K_per_ns": {"3 THz": {"by_the_defects": 0.059, "by_their_mass_alone": 0.049, "by_their_bonds_alone": 0.012, "in_the_pure_crystal": 5.4}, "4 THz": {"by_the_defects": 0.2, "by_their_mass_alone": 0.17, "by_their_bonds_alone": 0.041, "in_the_pure_crystal": 9.0}, "6 THz": {"by_the_defects": 1.2, "by_their_mass_alone": 1.0, "by_their_bonds_alone": 0.25, "in_the_pure_crystal": 19}, "8 THz": {"by_the_defects": 5.1, "by_their_mass_alone": 4.5, "by_their_bonds_alone": 0.96, "in_the_pure_crystal": 27}, "12 THz": {"by_the_defects": 94, "by_their_mass_alone": 59, "by_their_bonds_alone": 5.8, "in_the_pure_crystal": 39}, "16 THz": {"by_the_defects": 100, "by_their_mass_alone": 78, "by_their_bonds_alone": 32, "in_the_pure_crystal": 69}}}, "lowest_resonance": "none up to 24 THz, below which over 90% of the pure crystal's heat is carried", "the_guest's_neighbours": [{"to": "4 B", "distance_Å": 1.79, "stretching_constant_eV_per_Å2": 16.6}], "N's_neighbours_in_the_pure_crystal": [{"to": "4 B", "distance_Å": 1.56, "stretching_constant_eV_per_Å2": 9.3}], "principal_stiffnesses_against_moving_that_atom_alone_eV_per_Å2": {"S": [43.0, 43.0, 43.0], "N in the pure crystal": [38.5, 38.5, 38.5]}}, "HSE06": {"mean_conductivity_at_300_K_without_free_carriers_W_per_m_K": {"pure": 879, "1e17 per cm³": 878, "1e18 per cm³": 868, "1e19 per cm³": 795, "1e20 per cm³": 538, "1e21 per cm³": 249}, "defects_per_cm3_that_lower_it_by": {"a tenth": 1.1e+19, "half": 2e+20}, "with_1e20_defects_per_cm3": {"fall_at_300_K_percent": 39, "added_thermal_resistivity_at_300_K_m_K_per_kW": 0.72, "conductivity_at_300_K_with_part_of_the_scattering_W_per_m_K": {"the change of mass alone": 556, "the change of the bonds alone": 739}, "other_conductivities_W_per_m_K": {"at 200 K": {"pure": 1720, "with_defects": 1070}, "at 400 K": {"pure": 651, "with_defects": 414}, "at 600 K": {"pure": 460, "with_defects": 319}, "with boundaries that limit free paths to 20 nm, at 300 K": {"pure": 69.4, "with_defects": 60.0}, "with boundaries that limit free paths to 100 nm, at 300 K": {"pure": 226, "with_defects": 159}, "with boundaries that limit free paths to 1000 nm, at 300 K": {"pure": 579, "with_defects": 338}}, "below_which_half_of_the_heat_is_carried_by_relaxation_times_at_300_K": {"frequency_THz": {"pure": 11}, "free_path_nm": {"pure": 310}}, "mean_scattering_rates_of_phonons_at_300_K_per_ns": {"3 THz": {"by_the_defects": 0.058, "by_their_mass_alone": 0.047, "by_their_bonds_alone": 0.013, "in_the_pure_crystal": 4.7}, "4 THz": {"by_the_defects": 0.19, "by_their_mass_alone": 0.16, "by_their_bonds_alone": 0.043, "in_the_pure_crystal": 8.4}, "6 THz": {"by_the_defects": 1.2, "by_their_mass_alone": 0.98, "by_their_bonds_alone": 0.26, "in_the_pure_crystal": 16}, "8 THz": {"by_the_defects": 5.2, "by_their_mass_alone": 4.2, "by_their_bonds_alone": 0.97, "in_the_pure_crystal": 23}, "12 THz": {"by_the_defects": 97, "by_their_mass_alone": 56, "by_their_bonds_alone": 6.0, "in_the_pure_crystal": 35}, "16 THz": {"by_the_defects": 110, "by_their_mass_alone": 78, "by_their_bonds_alone": 33, "in_the_pure_crystal": 65}}}, "lowest_resonance": "none up to 24 THz, below which over 90% of the pure crystal's heat is carried", "the_guest's_neighbours": [{"to": "4 B", "distance_Å": 1.77, "stretching_constant_eV_per_Å2": 18.5}], "N's_neighbours_in_the_pure_crystal": [{"to": "4 B", "distance_Å": 1.56, "stretching_constant_eV_per_Å2": 10.5}], "principal_stiffnesses_against_moving_that_atom_alone_eV_per_Å2": {"S": [44.1, 44.1, 44.1], "N in the pure crystal": [40.2, 40.2, 40.2]}}, "PBEsol": {"mean_conductivity_at_300_K_without_free_carriers_W_per_m_K": {"pure": 844, "1e17 per cm³": 843, "1e18 per cm³": 833, "1e19 per cm³": 761, "1e20 per cm³": 511, "1e21 per cm³": 234}, "defects_per_cm3_that_lower_it_by": {"a tenth": 1e+19, "half": 1.9e+20}, "with_1e20_defects_per_cm3": {"fall_at_300_K_percent": 39, "added_thermal_resistivity_at_300_K_m_K_per_kW": 0.77, "conductivity_at_300_K_with_part_of_the_scattering_W_per_m_K": {"the change of mass alone": 532, "the change of the bonds alone": 705}, "other_conductivities_W_per_m_K": {"at 200 K": {"pure": 1640, "with_defects": 998}, "at 400 K": {"pure": 626, "with_defects": 396}, "at 600 K": {"pure": 436, "with_defects": 303}, "with boundaries that limit free paths to 20 nm, at 300 K": {"pure": 69.5, "with_defects": 60.0}, "with boundaries that limit free paths to 100 nm, at 300 K": {"pure": 225, "with_defects": 157}, "with boundaries that limit free paths to 1000 nm, at 300 K": {"pure": 566, "with_defects": 328}}, "below_which_half_of_the_heat_is_carried_by_relaxation_times_at_300_K": {"frequency_THz": {"pure": 11}, "free_path_nm": {"pure": 290}}, "mean_scattering_rates_of_phonons_at_300_K_per_ns": {"3 THz": {"by_the_defects": 0.065, "by_their_mass_alone": 0.051, "by_their_bonds_alone": 0.014, "in_the_pure_crystal": 5.2}, "4 THz": {"by_the_defects": 0.22, "by_their_mass_alone": 0.17, "by_their_bonds_alone": 0.048, "in_the_pure_crystal": 9.2}, "6 THz": {"by_the_defects": 1.4, "by_their_mass_alone": 1.1, "by_their_bonds_alone": 0.29, "in_the_pure_crystal": 17}, "8 THz": {"by_the_defects": 6.3, "by_their_mass_alone": 4.9, "by_their_bonds_alone": 1.1, "in_the_pure_crystal": 23}, "12 THz": {"by_the_defects": 130, "by_their_mass_alone": 68, "by_their_bonds_alone": 7.1, "in_the_pure_crystal": 37}, "16 THz": {"by_the_defects": 99, "by_their_mass_alone": 72, "by_their_bonds_alone": 36, "in_the_pure_crystal": 69}}}, "lowest_resonance": "none up to 24 THz, below which over 90% of the pure crystal's heat is carried", "the_guest's_neighbours": [{"to": "4 B", "distance_Å": 1.78, "stretching_constant_eV_per_Å2": 17.6}], "N's_neighbours_in_the_pure_crystal": [{"to": "4 B", "distance_Å": 1.56, "stretching_constant_eV_per_Å2": 10.0}], "principal_stiffnesses_against_moving_that_atom_alone_eV_per_Å2": {"S": [41.3, 41.3, 41.3], "N in the pure crystal": [37.6, 37.6, 37.6]}}}, "agreement": "At 300 K, 1e20 of these defects per cm³ lower the mean conductivity by 38% in r²SCAN, 39% in HSE06 and 39% in PBEsol. So the methods agree closely on the added resistivity, whose largest value is 1.07 times the smallest. Beside that of the N that it replaces, the guest's mean stiffness is 12% higher in r²SCAN, 10% higher in HSE06 and 10% higher in PBEsol. In every method the change of mass alone scatters more than that of the bonds. None of them has a resonance in the range that was searched.", "structure": {"host": {"cell_in_Å": {"r²SCAN": {"a": 3.613}, "HSE06": {"a": 3.597}, "PBEsol": {"a": 3.607}}, "sites_in_r²SCAN": [["B", "4a", 0.0, 0.0, 0.0], ["N", "4c", 0.25, 0.25, 0.25]], "starting_structure": "a measured one from the Crystallography Open Database"}, "the_guest's_place_in_r²SCAN_as_fractions_of_the_cell": [0.25, 0.25, 0.25], "nearby_atoms_in_r²SCAN_in_Å_from_the_guest_with_x_along_a_and_y_in_the_plane_of_a_and_b": [["S", 0.0, 0.0, 0.0], ["B", -1.03, -1.03, -1.03], ["B", 1.03, 1.03, -1.03], ["B", 1.03, -1.03, 1.03], ["B", -1.03, 1.03, 1.03], ["N", 1.84, 1.84, -0.01], ["N", -1.84, -1.84, -0.01], ["N", -1.84, -0.01, -1.84], ["N", 0.01, 1.84, -1.84], ["N", 1.84, -0.01, 1.84], ["N", 0.01, -1.84, 1.84], ["N", 1.84, -1.84, 0.01], ["N", -0.01, -1.84, -1.84], ["N", 1.84, 0.01, -1.84], ["N", -1.84, 1.84, 0.01], ["N", -1.84, 0.01, 1.84], ["N", -0.01, 1.84, 1.84]]}, "notes": {"on all the methods": ["These values are for this defect alone, spread at random, with no clusters or precipitates. The higher concentrations may be far more than the crystal can dissolve.", "A charged defect comes with free carriers or with other defects that balance its charge, and their own scattering is left out, as is any heat that carriers conduct. For a shallow dopant, the free carriers can scatter more than the dopant does.", "The charge's pull on the ions is included only within the supercell. In 16 tests in r²SCAN, carrying it on to 11 Å by Coulomb's law typically raised the added resistivity by about 10% (from −4 to +21%), so it's probably a little low here, unless other charges screen that pull. The rates at the lowest frequencies typically rose by half, and at most nearly threefold, while some others fell. In 56 more tests it moved the lowest resonance by over 10% in about a tenth, and at most by a factor of two.", "Spin–orbit coupling is left out.", "In r²SCAN, the added resistivity at 1e20 per cm³ changes by 1.3% without the finest mesh of wavevectors, by relaxation times, and by 0.94% if the second neighbours' own force constants come from the strain alone.", "The pure crystal's own force constants and scattering rates were calculated once beforehand, in 86 core-hours, which the runs below leave out.", "VASP prints its BRMIX warning once in a charged cell's first, rough run, since that starts from neutral atoms' density. That one is harmless."]}, "run_times": ["r²SCAN relaxation in VASP (64 atoms): 122 s on 32 vCPUs (AMD EPYC).", "r²SCAN relaxation in VASP, 2 runs (64 to 216 atoms): 47 to 710 s each on 16 vCPUs (AMD EPYC).", "r²SCAN force constants in VASP, 2 runs (64 to 216 atoms): 219 to 4,393 s each on 16 vCPUs (AMD EPYC, Intel Xeon).", "the change in the force constants, and the supercell's stability, 4 runs: 2 s each on 4 vCPUs (AMD EPYC, Intel Xeon).", "the T-matrix, and the Boltzmann equation in phono3py, 3 runs: 341 to 506 s each on 16 vCPUs (AMD EPYC, Intel Xeon).", "the scattering's phase shifts, for any resonances, 3 runs: 73 to 101 s each on 16 vCPUs (AMD EPYC, Intel Xeon).", "HSE06 relaxation in VASP (64 atoms): 89 s on 16 vCPUs (AMD EPYC).", "HSE06 force constants in VASP (64 atoms): 438 s on 16 vCPUs (Intel Xeon).", "PBEsol relaxation in VASP (64 atoms): 28 s on 16 vCPUs (AMD EPYC).", "PBEsol force constants in VASP (64 atoms): 80 s on 16 vCPUs (AMD EPYC)."]}